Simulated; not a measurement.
{"formula": "Co2Fe3V(PO4)6", "space_group": "P1", "property": "band gap", "method": {"name": "HSE06, without phonons or spin–orbit coupling", "program": "dft", "known_error": "In our tests on 44 magnetic insulators of 3d metals, HSE06 missed the measured gap, mostly an edge of absorption, by 0.7 eV on average, and was usually too wide."}, "notes": ["The least direct gap is taken within one spin.", "HSE06's band edges were sought on its k-mesh, at points where the ground state's bands lie at or near their edges, and where its own levels pointed to a narrower gap. So a place that symmetry doesn't fix is usually taken from those bands, and is only rough.", "Coordinates of k are in the reciprocal axes of the conventional cell.", "The remaining notes are on the crystal's structure and ground state.", "r²SCAN+U can choose the wrong magnetic order, or give one to a crystal that really has none.", "With a U, an order of the d orbitals can distort a crystal far more than it really does."], "caution": "The crystal's structure or ground state is in some doubt; see the notes after the results.", "values": {"band_gap_eV": 2.11, "gap_type": "between opposite spins", "valence_top_at": "near k = (0.17, 0.5, 0.45)", "conduction_bottom_at": "Γ", "least_direct_gap_eV": 2.12, "least_direct_gap_at": "near k = (0.21, 0.49, 0.44)", "sizes_of_the_largest_moments_within_atomic_spheres_μB": {"Fe": 4.05, "Co": 2.7}}, "structure": {"cell": {"a": 8.4, "b": 8.422, "c": 8.424, "alpha": 60.92, "beta": 60.97, "gamma": 60.97}, "sites": [["Co", "1a", 0, 0, 0], ["Co", "1a", 0.4994, 0.498, 0.498], ["Fe", "1a", 0.1409, 0.1416, 0.1409], ["Fe", "1a", 0.6425, 0.6435, 0.6426], ["Fe", "1a", 0.8548, 0.854, 0.8539], ["V", "1a", 0.3534, 0.3527, 0.3513], ["P", "1a", 0.0447, 0.7446, 0.4532], ["P", "1a", 0.2453, 0.5434, 0.9519], ["P", "1a", 0.4541, 0.0453, 0.744], ["P", "1a", 0.543, 0.9525, 0.2454], ["P", "1a", 0.7447, 0.4542, 0.0442], ["P", "1a", 0.9531, 0.2451, 0.5432], ["O", "1a", 0.0013, 0.1715, 0.3899], ["O", "1a", 0.0138, 0.7998, 0.6152], ["O", "1a", 0.0576, 0.9061, 0.2575], ["O", "1a", 0.0899, 0.7393, 0.9503], ["O", "1a", 0.1227, 0.3189, 0.4837], ["O", "1a", 0.1718, 0.3902, 0.9988], ["O", "1a", 0.247, 0.5819, 0.428], ["O", "1a", 0.257, 0.0599, 0.9038], ["O", "1a", 0.3178, 0.4832, 0.1225], ["O", "1a", 0.3906, 0.0002, 0.1701], ["O", "1a", 0.4085, 0.5544, 0.7596], ["O", "1a", 0.4309, 0.2464, 0.5797], ["O", "1a", 0.4826, 0.1227, 0.3181], ["O", "1a", 0.4986, 0.8915, 0.6711], ["O", "1a", 0.5522, 0.76, 0.4087], ["O", "1a", 0.5804, 0.4286, 0.2453], ["O", "1a", 0.6153, 0.015, 0.8006], ["O", "1a", 0.6721, 0.4984, 0.8901], ["O", "1a", 0.7404, 0.9498, 0.0914], ["O", "1a", 0.7593, 0.4073, 0.5542], ["O", "1a", 0.7991, 0.6158, 0.0157], ["O", "1a", 0.8913, 0.6712, 0.4966], ["O", "1a", 0.9052, 0.2583, 0.0586], ["O", "1a", 0.9517, 0.0897, 0.7394]], "relaxed_in": "r²SCAN+U (U = 2.3 eV on Co, 2.5 eV on Fe and 1 eV on V)", "starting_structure": "a calculated one from the Materials Project"}, "ground_state": {"method": "r²SCAN+U", "program": "dft", "energy_above_hull_meV_per_atom": 28, "band_gap_eV": 1.36, "magnetic_order": "ferrimagnetic", "kind_of_order_is_decided_in_this_method": false}, "notes_on_the_results": {"notes": ["The valence top is in the minority spin, and the conduction bottom in the other.", "The remaining notes are on the crystal's structure and ground state.", "The crystal's structure is within 0.1 Å of space group R3.", "The crystal's relaxation began in space group R3 with 36 atoms in the primitive cell, and didn't keep that symmetry.", "The magnetic order is undecided, since the lowest states are too close to rank with confidence."]}, "run_times": {"this_property": ["HSE06 single point with band energies (36 atoms, 3×3×3 k-mesh, bands at 9 k-points, spin-polarised): 4.1 min on 32 vCPUs (AMD EPYC)."]}}